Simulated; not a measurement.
{"material": "amorphous SiO₂/largely crystalline HfO₂ with an oxide layer of 75% Sr and 25% Te", "family": "dipole layers between amorphous silica and largely crystalline hafnia", "design": {"dopant": "Te", "codopant": "Sr", "share": 75}, "added_cations_1e14_per_cm2": {"Sr": 5.44, "Te": 1.81}, "method": "Learned potentials made this structure. NEP89 quenched the two films, and PET-MAD relaxed them, and then, with every mass set to 25 u, melted the middle of the stack at 5000 K, held it at 3200 K for 4.5 ps, cooled it to 1400 K in 9 ps and then to 100 K, and relaxed it. r²SCAN at 500 eV (PAW, Γ point, dipole correction) then relaxed it for up to 12 steps, towards 0.12 eV/Å. Atoms tagged 0 stayed where the potentials put them, and those tagged 2 moved as one body. The undoped stacks' and crystalline oxides' values were calculated beforehand in the DFT code, with the same PAW files. A threshold shift is the vacuum step of a blank, which is the same stack with a layer of HfO₂, less this stack's.", "check_against_measurements": "This method missed its check: for six elements, differences between mean shifts were 0.32 V off, where 0.25 was allowed and predicting no change gives 0.44. That supports a large change's direction, and not its size. The other quantities are unchecked. Measured with Sr alone, in other stacks: the most negative of five caps of unknown dose (Kirsch et al., Applied Physics Letters, 2008), whose shifts were 0.25 to 0.6 V in size (Sivasubramani et al., VLSI Symposium 2007). No measured shift was compared for Te.", "limits": "There is no silicon channel, gate metal or fixed charge, and the layer was put at the interface by hand. The potentials have no explicit long-range electrostatics. PET-MAD's energies favour large dipoles more than r²SCAN's do, so it probably exaggerates differences between layers. The slab's free faces can set its gap. The melt's height is fixed by an assumed volume for each oxide, which the added thickness mostly repeats.", "note": "This is one small glass. Its step scatters from glass to glass by 0.6 to 1.2 V, depending on the layer, so only the mean of many is a prediction. A state's shares are as the DFT code divides it among the atoms, and another division would give other shares.", "zero_of_the_shifts": "The blank only adds HfO₂ to HfO₂, which should shift nothing, yet its vacuum step lies 0.26 ± 0.05 V from that of the stack with no layer, for an unknown cause. So the zero of these shifts is unsure by about that much, and those from the blank were mostly more negative than the measured ones.", "threshold_shift_of_all_cells_V": {"mean": -1.175, "standard_error": 0.09, "cells": 128, "mean_from_the_stack_with_no_layer": -0.911}, "r2SCAN": {"vacuum_step_hafnia_less_silica_eV": -0.587, "slab_gap_eV": 4.31, "highest_filled_state_shares": {"O": 0.93, "Si": 0.04, "Hf": 0.0, "Sr": 0.02, "Te": 0.01}, "lowest_empty_state_shares": {"O": 0.66, "Si": 0.18, "Hf": 0.02, "Sr": 0.11, "Te": 0.03}, "threshold_shift_V": -0.875, "largest_force_left_eV_per_angstrom": 0.08, "dopants": {"Sr": {"effective_coordination_number": 4.73, "oxygen_bond_angstrom": 2.53, "share_of_its_oxygens_on_Si": 0.57, "share_of_its_oxygens_on_Hf": 0.47}, "Te": {"effective_coordination_number": 3.37, "oxygen_bond_angstrom": 1.937, "share_of_its_oxygens_on_Si": 0.5, "share_of_its_oxygens_on_Hf": 0.25}}, "Si_O_Si_bridges": 41, "oxygens_on_one_Si": 14, "O_O_bonds": 0}, "structure_from_the_learned_potentials": {"cell_angstrom": [10.5, 10.5, 29.0], "elements": "O Si O O O O O O O O O O O Si Si Si O O Si Si O O O O Si Si O Si Si O Si O Si O O O O Si O Si Si O O O Si O O O O O Si O O O O O O O Si O Si O Si O O Si Si Si Si O O O Hf O O Hf Hf O O O O O O O O O O O O Hf O O O Hf O Hf O O O O O O Hf O Hf O O Hf Hf Hf O O Hf O O O Hf Hf O O O O Hf O Hf Hf O Hf O Hf O Hf O O Hf Hf O O O Hf O O O Hf Sr O Sr O O Sr O Sr O O O Te Te O O Sr Sr O", "tags": "011001110001000011001101111100011001001110000010100101100001111000110011111211222221112122211112112122211122112122221122112121221122211222111212111111111111111111", "positions_angstrom": [[9.02, 7.674, 5.936], [6.293, 8.057, 13.17], [2.832, 7.726, 10.937], [6.569, 7.898, 8.546], [5.704, 0.952, 7.588], [3.376, 7.913, 13.553], [5.852, 6.514, 12.786], [4.497, 0.319, 10.623], [7.184, 9.766, 5.998], [5.627, 4.313, 5.37], [6.888, 3.154, 7.254], [3.893, 4.832, 11.965], [9.786, 10.264, 5.896], [10.114, 6.482, 6.274], [3.222, 9.884, 6.216], [6.782, 3.162, 5.626], [5.572, 8.48, 14.597], [5.599, 6.386, 18.171], [4.653, 4.762, 6.636], [9.652, 3.538, 5.91], [5.544, 6.038, 10.2], [9.08, 3.802, 18.23], [3.261, 10.345, 7.768], [5.603, 2.695, 9.656], [5.417, 5.381, 11.677], [1.836, 7.88, 9.607], [1.706, 9.469, 9.48], [9.1, 3.511, 16.53], [9.175, 4.836, 8.532], [6.327, 1.685, 5.136], [5.993, 0.391, 6.064], [5.831, 9.153, 12.054], [2.468, 8.54, 12.371], [0.166, 2.249, 5.769], [3.303, 5.57, 6.211], [4.08, 3.961, 14.549], [5.41, 5.811, 7.601], [2.508, 6.942, 6.628], [2.606, 10.181, 12.221], [6.005, 10.464, 11.132], [7.701, 8.804, 9.238], [2.224, 7.022, 8.22], [3.272, 8.268, 6.136], [9.987, 6.098, 7.866], [8.67, 9.215, 6.426], [1.891, 0.118, 5.595], [8.28, 7.809, 10.335], [4.352, 3.371, 7.472], [7.046, 10.148, 9.904], [10.084, 5.055, 5.464], [0.534, 0.724, 6.298], [10.06, 4.393, 9.798], [1.067, 7.062, 5.916], [0.973, 8.192, 12.831], [6.345, 4.053, 11.827], [8.748, 9.251, 8.048], [8.274, 3.358, 5.054], [9.363, 3.619, 7.494], [5.638, 2.512, 8.061], [7.553, 7.623, 16.416], [6.685, 2.729, 10.926], [3.862, 7.205, 16.188], [3.314, 3.761, 13.16], [4.597, 10.316, 5.496], [0.81, 0.624, 7.928], [6.348, 6.304, 8.801], [3.232, 0.951, 11.424], [3.953, 8.373, 15.036], [2.168, 0.381, 8.818], [7.698, 5.417, 8.796], [8.112, 2.69, 10.323], [0.446, 7.283, 10.181], [0.276, 7.598, 18.577], [7.229, 8.844, 20.262], [9.018, 8.974, 18.37], [2.032, 0.749, 23.513], [2.06, 10.203, 19.795], [7.266, 6.132, 20.069], [3.781, 7.147, 23.944], [3.781, 9.954, 23.885], [7.28, 9.956, 23.893], [7.283, 1.898, 23.943], [3.782, 4.705, 23.89], [5.621, 8.946, 18.152], [0.283, 3.596, 20.227], [0.248, 7.688, 16.489], [9.022, 4.752, 21.937], [2.115, 3.662, 18.252], [9.031, 7.473, 22.129], [9.031, 0.751, 23.515], [5.53, 10.0, 21.932], [9.801, 9.817, 11.274], [3.797, 6.138, 19.916], [5.528, 10.197, 19.761], [0.327, 8.847, 20.264], [2.032, 5.999, 23.517], [3.799, 0.882, 20.039], [7.272, 3.601, 20.195], [9.021, 10.0, 21.931], [2.064, 1.149, 18.157], [7.28, 4.707, 23.898], [5.531, 4.751, 21.936], [5.533, 0.75, 23.517], [10.497, 2.614, 16.52], [5.537, 5.039, 19.786], [9.055, 6.458, 18.366], [3.782, 1.895, 23.943], [0.282, 3.336, 22.417], [0.349, 2.332, 18.593], [2.047, 5.028, 19.785], [2.029, 4.747, 21.935], [7.206, 0.864, 20.012], [3.784, 8.585, 22.414], [2.033, 2.221, 22.126], [5.532, 7.472, 22.132], [2.029, 9.996, 21.93], [3.77, 7.549, 18.354], [9.05, 5.073, 19.847], [0.28, 9.955, 23.883], [0.283, 7.147, 23.943], [7.632, 2.767, 16.477], [2.028, 8.922, 18.232], [0.282, 8.584, 22.413], [5.421, 3.702, 18.219], [7.282, 3.341, 22.42], [9.022, 10.307, 19.835], [7.283, 7.149, 23.946], [3.782, 3.336, 22.417], [0.325, 6.12, 20.083], [3.784, 2.344, 18.661], [0.284, 1.896, 23.942], [9.03, 6.002, 23.52], [5.534, 2.223, 22.131], [5.522, 1.178, 18.122], [7.335, 7.601, 18.571], [5.533, 6.0, 23.521], [9.032, 2.224, 22.129], [0.281, 4.706, 23.888], [3.81, 8.822, 20.155], [7.22, 2.355, 18.557], [3.789, 3.588, 20.27], [2.032, 7.47, 22.128], [0.347, 0.845, 20.018], [7.281, 8.59, 22.417], [9.714, 1.266, 9.914], [2.004, 6.378, 18.191], [1.308, 5.068, 11.083], [9.336, 4.821, 15.676], [2.287, 1.404, 10.07], [6.771, 10.142, 16.092], [9.012, 1.275, 18.373], [1.35, 4.918, 15.692], [3.394, 9.765, 15.524], [7.846, 8.216, 13.443], [3.415, 2.249, 12.357], [9.724, 8.03, 11.685], [9.147, 7.785, 15.32], [9.176, 9.66, 15.447], [6.458, 1.35, 11.851], [1.148, 10.182, 16.156], [5.719, 5.18, 15.921], [1.753, 4.148, 13.291]]}, "structure_after_r2SCAN": {"cell_angstrom": [10.5, 10.5, 29.0], "elements": "O Si O O O O O O O O O O O Si Si Si O O Si Si O O O O Si Si O Si Si O Si O Si O O O O Si O Si Si O O O Si O O O O O Si O O O O O O O Si O Si O Si O O Si Si Si Si O O O Hf O O Hf Hf O O O O O O O O O O O O Hf O O O Hf O Hf O O O O O O Hf O Hf O O Hf Hf Hf O O Hf O O O Hf Hf O O O O Hf O Hf Hf O Hf O Hf O Hf O O Hf Hf O O O Hf O O O Hf Sr O Sr O O Sr O Sr O O O Te Te O O Sr Sr O", "tags": "011001110001000011001101111100011001001110000010100101100001111000110011111211222221112122211112112122211122112122221122112121221122211222111212111111111111111111", "positions_angstrom": [[9.02, 7.674, 5.936], [6.42, 8.005, 12.944], [2.854, 7.658, 10.852], [6.569, 7.898, 8.546], [5.704, 0.952, 7.588], [3.625, 7.768, 13.33], [6.038, 6.408, 12.707], [4.504, 0.249, 10.435], [7.184, 9.766, 5.998], [5.627, 4.313, 5.37], [6.888, 3.154, 7.254], [3.935, 4.806, 11.911], [9.786, 10.264, 5.896], [10.114, 6.482, 6.274], [3.222, 9.884, 6.216], [6.782, 3.162, 5.626], [5.814, 8.37, 14.419], [5.87, 5.6, 17.659], [4.653, 4.762, 6.636], [9.652, 3.538, 5.91], [5.552, 6.006, 10.179], [9.344, 2.958, 17.693], [3.261, 10.345, 7.768], [5.568, 2.698, 9.651], [5.464, 5.312, 11.625], [1.828, 7.894, 9.576], [1.74, 9.487, 9.502], [9.36, 2.626, 15.995], [9.175, 4.836, 8.532], [6.327, 1.685, 5.136], [5.993, 0.391, 6.064], [5.796, 9.043, 11.857], [2.597, 8.465, 12.301], [0.166, 2.249, 5.769], [3.303, 5.57, 6.211], [4.033, 3.749, 14.411], [5.41, 5.811, 7.601], [2.508, 6.942, 6.628], [2.74, 10.116, 12.173], [5.988, 10.404, 11.009], [7.71, 8.818, 9.216], [2.224, 7.022, 8.22], [3.272, 8.268, 6.136], [9.987, 6.098, 7.866], [8.67, 9.215, 6.426], [1.891, 0.118, 5.595], [8.294, 7.875, 10.361], [4.352, 3.371, 7.472], [7.047, 10.168, 9.813], [10.084, 5.055, 5.464], [0.534, 0.724, 6.298], [10.066, 4.371, 9.8], [1.067, 7.062, 5.916], [1.127, 8.202, 12.868], [6.36, 3.971, 11.828], [8.748, 9.251, 8.048], [8.274, 3.358, 5.054], [9.363, 3.619, 7.494], [5.638, 2.512, 8.061], [7.851, 6.761, 15.901], [6.664, 2.652, 10.899], [4.191, 6.813, 15.792], [3.357, 3.621, 12.974], [4.597, 10.316, 5.496], [0.81, 0.624, 7.928], [6.348, 6.304, 8.801], [3.306, 0.872, 11.326], [4.217, 8.134, 14.833], [2.168, 0.381, 8.818], [7.698, 5.417, 8.796], [8.075, 2.624, 10.268], [0.414, 7.372, 10.129], [0.583, 6.777, 18.089], [7.574, 8.047, 19.758], [9.326, 8.138, 17.838], [2.346, -0.064, 22.992], [2.342, 9.418, 19.274], [7.549, 5.328, 19.561], [4.095, 6.335, 23.424], [4.095, 9.142, 23.365], [7.594, 9.144, 23.372], [7.597, 1.085, 23.423], [4.096, 3.892, 23.37], [5.971, 8.152, 17.7], [0.565, 2.8, 19.711], [0.499, 6.541, 15.966], [9.335, 3.939, 21.416], [2.393, 2.874, 17.736], [9.344, 6.66, 21.609], [9.344, -0.062, 22.995], [5.844, 9.187, 21.411], [9.841, 9.951, 11.305], [4.105, 5.343, 19.436], [5.846, 9.422, 19.257], [0.608, 8.046, 19.754], [2.346, 5.186, 22.997], [4.098, 0.086, 19.507], [7.616, 2.807, 19.699], [9.334, 9.187, 21.411], [2.326, 0.374, 17.691], [7.593, 3.894, 23.378], [5.844, 3.938, 21.416], [5.846, -0.063, 22.996], [10.793, 1.775, 16.0], [5.83, 4.233, 19.272], [9.345, 5.632, 17.88], [4.095, 1.083, 23.422], [0.596, 2.523, 21.897], [0.627, 1.52, 18.121], [2.372, 4.226, 19.276], [2.343, 3.934, 21.414], [7.535, 0.072, 19.516], [4.097, 7.772, 21.894], [2.346, 1.408, 21.605], [5.846, 6.66, 21.611], [2.343, 9.183, 21.41], [4.069, 6.814, 17.907], [9.341, 4.25, 19.333], [0.593, 9.142, 23.362], [0.596, 6.335, 23.422], [7.987, 1.729, 15.965], [2.257, 8.126, 17.729], [0.596, 7.772, 21.893], [5.771, 2.878, 17.745], [7.595, 2.528, 21.9], [9.336, 9.468, 19.326], [7.597, 6.336, 23.425], [4.096, 2.523, 21.896], [0.642, 5.317, 19.559], [4.097, 1.53, 18.125], [0.597, 1.083, 23.422], [9.344, 5.189, 23.0], [5.848, 1.41, 21.611], [5.846, 0.37, 17.644], [7.627, 6.792, 18.089], [5.846, 5.188, 23.001], [9.346, 1.411, 21.609], [0.594, 3.893, 23.368], [4.101, 8.043, 19.635], [7.521, 1.555, 18.077], [4.089, 2.779, 19.738], [2.345, 6.657, 21.607], [0.634, 0.055, 19.55], [7.595, 7.777, 21.897], [9.983, 1.601, 10.12], [2.339, 5.581, 17.681], [1.246, 5.236, 11.145], [9.496, 3.957, 15.162], [2.297, 1.408, 10.06], [7.502, 9.612, 15.736], [9.333, 0.403, 17.849], [1.61, 4.212, 15.526], [3.594, 9.459, 15.385], [7.967, 8.313, 13.121], [3.603, 2.153, 12.223], [9.722, 8.17, 11.68], [9.476, 6.884, 14.886], [9.679, 8.722, 15.107], [6.401, 1.27, 11.788], [1.317, 9.756, 15.557], [5.966, 4.898, 15.321], [1.774, 3.893, 13.033]]}, "run_times": ["melt and quench of 2 cells with the learned potential PET-MAD, 64 runs (162 atoms): 2,706 to 5,179 s each on 4 vCPUs (AMD EPYC, Intel Xeon).", "r²SCAN relaxation, 128 runs (162 atoms): 121 to 1,333 s each on 16 vCPUs (AMD EPYC, Intel Xeon).", "HSE06 single point, 4 runs (162 atoms): 609 to 1,243 s each on 16 vCPUs (AMD EPYC, Intel Xeon)."]}